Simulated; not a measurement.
{"formula": "Rb4NpPu3O12", "space_group": "Immm", "property": "relaxed structure and formation energy", "method": {"name": "r²SCAN", "program": "dft", "known_error": "On compounds of Pa to Cm in our tests, with or without rVV10, it missed over 50 measured formation enthalpies by 0.07 to 0.08 eV per atom and 147 volumes by 2.2% on average."}, "notes": ["A learned potential took the relaxation's first steps, and DFT finished it. No distortion of lower symmetry was looked for, except any that an order of spins or orbitals brings, so the crystal may be unstable against one.", "The values with spin–orbit coupling rest on a further run, with no atom moved and the spins started along c. All the others leave it out. With Pa to Cm we haven't tested the coupling's effect on the formation energy against measurement, and it can differ much between functionals and between programs.", "The hull is built from a list of measured and predicted phases of these elements, in the same method. Most of those were relaxed by a learned potential and then loosely by DFT, which in a few left the potential's cell as it was.", "In our tests the cohesive energies of Th to Cm missed by up to 1 eV per atom.", "The density takes Pu's mass number as 244.", "A label such as Pu1 counts that element's sites, in the structure's order.", "The formation energy is relative to bcc Rb, α-Np, distorted δ-Pu (not its usual form, antiferromagnetic in r²SCAN, unlike the real metal) and O₂ molecules.", "Our list of phases has no other structure of this formula, so none was compared.", "A partly filled 5f shell has several states in r²SCAN, and a calculation can end in one that is up to 0.1 eV per atom above the lowest, with another gap and another ranking of the magnetic orders. An order of the 5f electrons can distort a crystal far more here than it really does: in our tests it strained a cubic one by 3.5%.", "The moments on neptunium and plutonium are the spins alone, without the orbital moment, which opposes the spin and is usually as large or larger. The real moments on neptunium and plutonium, and their order, may be quite different, or they may vanish.", "Neptunium and plutonium have no stable isotopes, so this crystal is radioactive.", "With spin–orbit coupling a gap in r²SCAN is usually too narrow, so it needn't be nearer the real one than the gap without.", "r²SCAN can choose the wrong magnetic order, or give one to a crystal that really has none."], "caution": "Some of these results are doubtful; see the notes after them.", "values": {"formation_energy_eV_per_atom": -2.834, "energy_above_hull_meV_per_atom": 49, "cohesive_energy_eV_per_atom": 5.39, "band_gap_eV": 0.74, "density_g_per_cm3": 7.71, "volume_Å3_per_atom": 16.2, "magnetic_order": "antiferromagnetic", "kind_of_order_is_decided_in_this_method": true, "net_moment_μB_per_formula_unit": 0.0, "formation_energy_with_spin_orbit_eV_per_atom": -2.886, "band_gap_with_spin_orbit_eV": 0.63, "dimensions_of_bonding": 3, "is_polar": false, "nearest_neighbours_Å": {"Pu–O": 1.96, "Np–O": 2.01, "Rb–O": 3.06}, "neighbours": {"Rb": "12 O at 3.06 Å [RbO₁₂ cuboctahedron]", "Np": "6 O (2 at 2.01, 2 at 2.06 and 2 at 2.18 Å) [NpO₆ octahedron]", "Pu1": "6 O (2 at 2.00, 2 at 2.14 and 2 at 2.37 Å) [PuO₆ octahedron, uneven bonds]", "Pu2": "6 O (2 at 1.96, 2 at 2.21 and 2 at 2.33 Å, the nearest two 180° apart) [PuO₆ octahedron, uneven bonds]", "Pu3": "6 O (2 at 2.11, 2 at 2.27 and 2 at 2.33 Å) [PuO₆ octahedron, uneven bonds]", "O1, O3 and O5": "1 Pu at 2.14 to 2.33 Å, 1 Np at 2.01 to 2.18 Å and 4 Rb at 3.06 Å", "O2": "2 Pu at 2.11 and 2.21 Å (180° apart) and 4 Rb at 3.06 Å", "O4 and O6": "2 Pu (1 at 1.96 to 2.00 and 1 at 2.33 to 2.37 Å) (180° apart) and 4 Rb at 3.06 Å"}, "shortest_distances_of_other_pairs_Å": {"Rb–Np": 3.75, "Rb–Pu": 3.75}, "lowest_mixture_of_other_formulas": [{"formula": "Rb2NpO4", "space_group": "I4/mmm", "share_of_atoms": 0.35, "formation_energy_eV_per_atom": -2.708, "structure_is_from": "the Materials Project"}, {"formula": "Rb2PuO4", "space_group": "I4/mmm", "share_of_atoms": 0.35, "formation_energy_eV_per_atom": -2.46, "structure_is_from": "the Materials Project"}, {"formula": "PuO2", "space_group": "Fm-3m", "share_of_atoms": 0.3, "formation_energy_eV_per_atom": -3.581, "structure_is_from": "the Materials Project"}], "energy_above_that_mixture_meV_per_atom": 49}, "structure": {"cell": {"a": 8.632, "b": 8.663, "c": 8.663}, "sites": [["Rb", "8k", 0.25, 0.25, 0.25], ["Np", "2a", 0, 0, 0], ["Pu", "2b", 0, 0.5, 0.5], ["Pu", "2c", 0.5, 0.5, 0], ["Pu", "2d", 0.5, 0, 0.5], ["O", "4e", 0.2522, 0, 0], ["O", "4f", 0.2442, 0.5, 0], ["O", "4g", 0, 0.238, 0], ["O", "4h", 0, 0.2262, 0.5], ["O", "4i", 0, 0, 0.2315], ["O", "4j", 0.5, 0, 0.2308]], "relaxed_in": "r²SCAN", "before_relaxation": {"source": "a calculated one from the Alexandria database", "space_group": "Im-3m", "cell": {"a": 8.647}, "sites": [["Rb", "8c", 0.25, 0.25, 0.25], ["Np", "2a", 0, 0, 0], ["Pu", "6b", 0, 0.5, 0.5], ["O", "12d", 0.25, 0, 0.5], ["O", "12e", 0.2434, 0, 0]]}}, "notes_on_the_results": {"notes": ["The crystal's relaxation began in space group Im-3m with 20 atoms in the primitive cell, and didn't keep that symmetry.", "Through its 6 O, Np shares corners with 6 Pu. Through its 6 O, each Pu shares corners with 2 Np and 4 Pu (Pu–O–Pu 180°). That count leaves out Rb.", "The starting structure's symmetry leaves electrons in a partly filled degenerate level, so strains that split it were tried too, and led to this state.", "Spin–orbit coupling, which the search of orders leaves out, splits an f shell's levels by itself, so the real crystal may gain nothing by distorting.", "Whether the band gap is direct is left open, since the calculated cell, of 40 atoms, is nearly 8 copies of a smaller one, whose bands it folds together. r²SCAN puts the filled 5f levels of neptunium and plutonium too high and the empty ones too low, so the real gap may be much wider than r²SCAN's, as it was by 1.5 to 2 eV in our tests of three dioxides.", "Spin–orbit coupling changes the gap by at most a third, and on average narrows the direct gaps by under a third of the least one, so the bands are taken not to be inverted by it. Its band edges weren't searched for again with spin–orbit coupling, so its gap with that may be too wide."]}, "run_times": {"relaxation_and_ground_state": ["The learned potential PET-OMat, first guess at the structure, which DFT may not use (20 atoms): 10 s on 4 vCPUs (AMD EPYC).", "r²SCAN single point, 21 runs (20 atoms, spin-polarised): from 47 s to 4.8 min (both of those: 32 k-points, light settings) on 4 vCPUs (Intel Xeon), summing to 36 min.", "r²SCAN single point, 40 runs (spin-polarised): from 22 s (40 atoms, 32 k-points, light settings) to 4.6 min (20 atoms, 32 k-points, light settings) on 16 vCPUs, summing to 64 min.", "r²SCAN relaxation, 9 runs (spin-polarised): from 1.7 min (20 atoms, 5×5×5 k-mesh, 5 steps) to 7.8 min (40 atoms, 36 k-points, 16 steps) on 16 vCPUs (Intel Xeon), summing to 41 min.", "r²SCAN single point, with its SCF unconverged (20 atoms, 32 k-points, spin-polarised, light settings): 3.5 min on 4 vCPUs (Intel Xeon).", "r²SCAN single point with band energies, 4 runs (40 atoms, spin-polarised): from 89 s (3×3×3 k-mesh, bands at 12 k-points) to 2.5 min (54 k-points, bands at 74 k-points) on 16 vCPUs (Intel Xeon), summing to 8.4 min.", "r²SCAN+SOC single point with band energies (40 atoms, 3×3×3 k-mesh, bands at 12 k-points): 22 min on 16 vCPUs (Intel Xeon).", "Together these used 39 vCPU-hours."]}}